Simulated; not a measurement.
{"capacitor": "A film of tetragonal (P4mm) PbTiO₃ (001), 25 cation planes thick, ending in PbO, at the polar bulk's lattice, between RuO₂-ended SrRuO₃(001) electrodes", "model": "It's a periodic stack at 0 K, which starts as one domain with abrupt, coherent interfaces, though the search may move their outermost anions. One slab of the electrode joins the film's top to the next image's bottom, which shorts the capacitor. The cell's area is 15.0 Å², each plane has 1 of the film's cations, and the electrodes are strained onto it. All but three planes at each face of the film move sideways as one, so in its middle the octahedra can't tilt, nor the film polarise in its plane. Each electrode is centred on the fourfold axis of a simple perovskite's cell, and the stack is held to whatever symmetry it has.", "method": "Plane-wave PAW DFT in VASP 6.6.1 at 520 eV, with 6 irreducible k-points, Gaussian smearing of 0.15 eV and no spin. For each face the learned potential PET-MAD proposed structures, from the registries that keep a simple perovskite's fourfold axis, at one orientation of the electrode. The whole stack's atoms and its third cell vector were then relaxed in r²SCAN+rVV10, with PET-MAD proposing the steps. Every other method is a single point on that structure. A barrier is the distance from the Fermi level to the film's band edge, extrapolated to its outermost cations along the straight line of the electrostatic potential at its middle's atoms, whose slope is the field. In a polar (001) fluorite that line is fitted with a tail from each face, which falls to 31% a plane, so its field is the one that the middle would have without the faces' distortions. r²SCAN+rVV10's edges are those of a crystal that repeats the film's middle, on a Γ-centred mesh and without spin–orbit coupling. Each other method's edges are those, moved by its difference from r²SCAN+rVV10 in the bulk. r²SCAN+rVV10, PBEsol, LDA and RPBE, whose gaps are too small, are each self-consistent in the whole stack, as is TASK, whose gap is wider. The values with HSE06's edges keep r²SCAN+rVV10's potential and Fermi level in the stack. HSE06's shift of the bulk's edges is calculated with the PAW file Pb_d, and everything else with Pb_d_GW. The polarisation is the Berry phase of the crystal that repeats the middle, and the displacement field adds the electrons' response to the film's field, by PBEsol's optical permittivity. A layer's offset is null where it lacks a fifth or more of the bulk's anions. A contact is a pair within 1.2 times the sum of its covalent radii, and isn't a bond where anions lie between two metals.", "known_errors": "These ideal interfaces miss our marks against measured ones, which are rough, oxidised and full of defects. Our 52 barriers with HSE06's edges are a mean of 0.6 eV (28%) off, counting three that we couldn't calculate as wholly wrong, and their changes between electrodes 0.47 eV (94%), with 71% of signs right. In GaN the Fermi level always came out too near the valence band, by up to 1.2 eV. In our own tests, HSE06 in the whole stack differed from its edges alone by a mean of 0.15 eV, and by up to 0.7 (25%). An electrode twice as thick moved two stacks' barriers by up to 0.07 eV (3%), and Quantum ESPRESSO matched VASP's PBEsol barriers to a mean of 0.01 eV (under 1%). The barriers' changes on switching also miss our mark. Eight are a mean of 0.7 eV (130%) from measured ones, which is worse than guessing no change. SrRuO₃'s screening length on BaTiO₃ is 2.1 and 3.4 times two measured ones. An electrode twice as thick moved two stacks' changes by 0.05 eV (14 and 10%). Faces of nearly the same energy can have very different barriers, and the search can miss a lower one. Between HfO₂, Hf₀.₅Zr₀.₅O₂ and ZrO₂ on one electrode, beyond the usual shift between those films, 30% of the barriers differed by over 0.25 eV (14% of their mean), and the worst by 2.5 eV, which can reverse the change on switching. So such a difference may come from the face that was found, and not from the film or electrode.", "numerical_checks": "The relaxation took 12 DFT points, and left a largest force of 0.013 eV/Å. A single point with spin ended with moments of up to 1.67 µB, on Ru, and an energy 0.974 eV a cell lower. A finer k-mesh moves PBEsol's barriers by up to 0.074 eV (4.4% of its gap), and the voltage across the film from -1.196 to -1.110 V (by 7%). Spin moves r²SCAN+rVV10's barriers by up to 0.063 eV (3.1% of its gap), and the voltage across the film from -1.401 to -1.395 V (by 0%).", "doubts": ["Some of these results are doubtful; see the notes after them."], "the_film's_bulk": {"lattice": "stress-free", "atoms_in_its_cell": 5, "that_cell's_r²SCAN+rVV10_edges_A": [3.879, 3.879, 4.179], "angles_deg": [90.0, 90.0, 90.0], "gaps_eV": {"r²SCAN+rVV10": 2.04, "PBEsol": 1.7, "LDA": 1.64, "RPBE": 1.78, "TASK": 2.55, "HSE06": 2.94}, "the_polar_phase's_r²SCAN+rVV10_polarisation_across_the_film_uC_per_cm2": 91.8, "its_PBEsol_optical_permittivity": 6.77}, "the_electrodes": {"crystal": "cubic perovskite SrRuO₃", "face": "RuO₂-ended SrRuO₃(001)", "r²SCAN+rVV10_bulk_a_b_c_A": [3.919, 3.919, 3.919], "principal_strains_to_fit_the_film_percent": [-1.0, -1.0], "atomic_planes": 7, "atoms_in_its_first_plane": {"Ru": 1, "O": 2}}, "on_switching": {"about": "The downward state is the upward one inverted. Each electrode keeps one registry in both polarities, but its bonding can change. The effective screening length is ε₀ times the barrier's change over the displacement field's, and is negative where that bonding outweighs the imperfect screening.", "either_electrode": {"electron_barrier_with_the_polarisation_pointing_away_less_towards_it_eV": {"r²SCAN+rVV10": 1.4, "PBEsol": 1.2, "LDA": 1.16, "RPBE": 1.25, "TASK": 1.6, "the_methods_agree_in_sign": "yes", "PBEsol_on_a_finer_k-mesh": 1.11, "r²SCAN+rVV10_with_spin": 1.4}, "r²SCAN+rVV10_effective_screening_length_A": 0.082}}, "polarised_upwards": {"outcome": "It stays polar, with 85% of the bulk's polarisation across its middle.", "between_the_outermost_cation_planes_A": 49.25, "barriers_at_the_bottom_and_top_eV": {"HSE06's edges on r²SCAN+rVV10's line-up": {"for_electrons": [1.89, 0.49], "for_holes": [1.01, 2.41]}, "r²SCAN+rVV10": {"for_electrons": [1.37, -0.03], "for_holes": [0.63, 2.03]}, "PBEsol": {"for_electrons": [1.05, -0.15], "for_holes": [0.61, 1.8]}, "LDA": {"for_electrons": [1.0, -0.16], "for_holes": [0.6, 1.76]}, "RPBE": {"for_electrons": [1.13, -0.13], "for_holes": [0.61, 1.87]}, "TASK": {"for_electrons": [1.65, 0.05], "for_holes": [0.86, 2.46]}, "PBEsol_on_a_finer_k-mesh": {"for_electrons": [1.04, -0.07], "for_holes": [0.62, 1.73]}, "r²SCAN+rVV10_with_spin": {"for_electrons": [1.31, -0.09], "for_holes": [0.7, 2.09]}}, "upward_field_in_the_film_MV_per_cm": {"r²SCAN+rVV10": -2.8, "PBEsol": -2.4, "LDA": -2.4, "RPBE": -2.5, "TASK": -3.2}, "r²SCAN+rVV10_in_the_middle": {"upward_polarisation_of_its_structure_at_no_field_uC_per_cm2": 77.6, "upward_displacement_field_uC_per_cm2": 75.9, "strain_across_the_film_percent": -1.8}, "r²SCAN+rVV10_cation_planes_from_the_bottom": {"height_A": [0.0, 1.93, 4.1, 6.04, 8.21, 10.16, 12.32, 14.26, 16.43, 18.36, 20.53, 22.47, 24.63, 26.57, 28.74, 30.68, 32.85, 34.79, 36.96, 38.9, 41.06, 43.0, 45.16, 47.08, 49.25], "cations'_offset_above_their_layer's_anions_A": [0.36, 0.27, 0.37, 0.29, 0.37, 0.29, 0.37, 0.28, 0.37, 0.28, 0.37, 0.28, 0.37, 0.28, 0.37, 0.28, 0.37, 0.29, 0.37, 0.28, 0.37, 0.28, 0.36, 0.27, 0.36], "that_offset_in_the_bulk_A": [0.47, 0.34, 0.47, 0.34, 0.47, 0.34, 0.47, 0.34, 0.47, 0.34, 0.47, 0.34, 0.47, 0.34, 0.47, 0.34, 0.47, 0.34, 0.47, 0.34, 0.47, 0.34, 0.47, 0.34, 0.47], "states_at_the_Fermi_level_per_eV_and_cation": [0.064, 0.017, 0.0017, 0.00044, 3.4e-05, 1.4e-05, 9.8e-07, 7e-07, 5.6e-08, 4.7e-08, 4.4e-09, 1.4e-08, 2.3e-09, 2e-08, 1.7e-08, 1.5e-07, 1.7e-07, 2.8e-06, 2e-06, 7.6e-05, 5.9e-05, 0.0026, 0.0032, 0.036, 0.12], "cations'_mean_Bader_charge_e": [1.46, 2.3, 1.43, 2.3, 1.43, 2.3, 1.43, 2.3, 1.43, 2.3, 1.43, 2.3, 1.43, 2.3, 1.43, 2.3, 1.43, 2.3, 1.43, 2.3, 1.43, 2.3, 1.43, 2.29, 1.42]}, "r²SCAN+rVV10_interfaces": {"bottom": {"outermost_cations_to_the_electrode's_first_plane_A": 2.36, "that_plane's_buckling_A": 0.12, "outermost_non-metals'_heights_beyond_those_cations_A": {"O": [0.36]}, "contacts_from_the_film_to_the_electrode": [{"pair": "O–Ru", "per_nm2": 6.6, "shortest_and_mean_A": [1.92, 1.92]}], "Bader_charge_of_the_electrode's_nearer_half_e_per_nm2": 0.3, "outermost_non-metals'_mean_Bader_charges_e": {"O": -1.07}, "search": "Of 2 structures relaxed on PET-MAD, no other was distinct and low enough to try in DFT."}, "top": {"outermost_cations_to_the_electrode's_first_plane_A": 1.68, "that_plane's_buckling_A": 0.13, "outermost_non-metals'_heights_beyond_those_cations_A": {"O": [-0.36]}, "contacts_from_the_film_to_the_electrode": [{"pair": "O–Ru", "per_nm2": 6.6, "shortest_and_mean_A": [2.12, 2.12]}, {"pair": "Pb–O", "per_nm2": 26.6, "shortest_and_mean_A": [2.53, 2.53]}, {"pair": "Pb–Ru", "per_nm2": 26.6, "shortest_and_mean_A": [3.26, 3.26]}, {"pair": "Pb–Sr", "per_nm2": 6.6, "shortest_and_mean_A": [3.85, 3.85]}], "Bader_charge_of_the_electrode's_nearer_half_e_per_nm2": -3.11, "outermost_non-metals'_mean_Bader_charges_e": {"O": -1.16}, "search": "Of 2 structures relaxed on PET-MAD, no other was distinct and low enough to try in DFT."}}, "r²SCAN+rVV10_structure": {"formula": "Pb13O48Ti12Ru4Sr3", "cell_A": [[3.879, 0.0, 0.0], [0.0, 3.879, 0.0], [0.0, 0.0, 65.339]], "atoms_x_y_z_A": "O 0.00 1.94 -6.37; O 1.94 0.00 -6.37; Ru 1.94 1.94 -6.32; O 1.94 1.94 -4.37; Sr 0.00 0.00 -4.26; O 0.00 1.94 -2.40; O 1.94 0.00 -2.40; Ru 1.94 1.94 -2.28; O 1.94 1.94 -0.36; Pb 0.00 0.00 0.00; O 1.94 0.00 1.66; O 0.00 1.94 1.66; Ti 1.94 1.94 1.93; O 1.94 1.94 3.73; Pb 0.00 0.00 4.10; O 1.94 0.00 5.76; O 0.00 1.94 5.76; Ti 1.94 1.94 6.04; O 1.94 1.94 7.84; Pb 0.00 0.00 8.21; O 1.94 0.00 9.87; O 0.00 1.94 9.87; Ti 1.94 1.94 10.16; O 1.94 1.94 11.95; Pb 0.00 0.00 12.32; O 1.94 0.00 13.98; O 0.00 1.94 13.98; Ti 1.94 1.94 14.26; O 1.94 1.94 16.06; Pb 0.00 0.00 16.43; O 1.94 0.00 18.08; O 0.00 1.94 18.08; Ti 1.94 1.94 18.36; O 1.94 1.94 20.16; Pb 0.00 0.00 20.53; O 1.94 0.00 22.18; O 0.00 1.94 22.18; Ti 1.94 1.94 22.47; O 1.94 1.94 24.26; Pb 0.00 0.00 24.63; O 1.94 0.00 26.29; O 0.00 1.94 26.29; Ti 1.94 1.94 26.57; O 1.94 1.94 28.36; Pb 0.00 0.00 28.74; O 1.94 0.00 30.39; O 0.00 1.94 30.39; Ti 1.94 1.94 30.68; O 1.94 1.94 32.47; Pb 0.00 0.00 32.85; O 1.94 0.00 34.50; O 0.00 1.94 34.50; Ti 1.94 1.94 34.79; O 1.94 1.94 36.58; Pb 0.00 0.00 36.96; O 1.94 0.00 38.61; O 0.00 1.94 38.61; Ti 1.94 1.94 38.90; O 1.94 1.94 40.69; Pb 0.00 0.00 41.06; O 1.94 0.00 42.72; O 0.00 1.94 42.72; Ti 1.94 1.94 43.00; O 1.94 1.94 44.80; Pb 0.00 0.00 45.16; O 1.94 0.00 46.81; O 0.00 1.94 46.81; Ti 1.94 1.94 47.08; O 1.94 1.94 48.89; Pb 0.00 0.00 49.25; O 0.00 1.94 50.88; O 1.94 0.00 50.88; Ru 1.94 1.94 51.01; O 1.94 1.94 52.98; Sr 0.00 0.00 53.10; O 0.00 1.94 54.98; O 1.94 0.00 54.98; Ru 1.94 1.94 55.01; O 1.94 1.94 56.99; Sr 0.00 0.00 57.03"}}, "notes_on_the_results": {"doubts": ["In this stack, in r²SCAN+rVV10 a band edge at a face is within 0.3 eV of the Fermi level or past it, so carriers may spill into the film and screen it more than they would with the true gap."]}, "run_times": ["r²SCAN+rVV10 relaxation of the film's bulk crystal in VASP (5 atoms): 538 s on 32 vCPUs (AMD EPYC).", "r²SCAN+rVV10, PBEsol, LDA, RPBE, TASK band edges of the film's bulk crystal in VASP (5 atoms): 48 s on 32 vCPUs (AMD EPYC).", "r²SCAN+rVV10, HSE06 band edges of the film's bulk crystal in VASP (5 atoms): 689 s on 32 vCPUs (AMD EPYC).", "r²SCAN+rVV10 Berry phases and PBEsol optical permittivity of the film's bulk crystal in VASP (5 atoms): 880 s on 32 vCPUs (AMD EPYC).", "r²SCAN+rVV10 relaxation of an electrode's bulk crystal in VASP (5 atoms): 482 s on 16 vCPUs (AMD EPYC).", "search for an interface's structure with the learned potential PET-MAD, 2 runs (35 atoms): 53 to 68 s each on 8 vCPUs (AMD EPYC, Intel Xeon).", "first relaxation of a capacitor with the learned potential PET-MAD (80 atoms): 26 s on 8 vCPUs (Intel Xeon).", "r²SCAN+rVV10 relaxation of a capacitor in VASP, with steps from PET-MAD, 2 runs (80 atoms): 3,889 to 4,137 s each on 32 vCPUs (AMD EPYC, Intel Xeon).", "r²SCAN+rVV10 single point of a capacitor in VASP, with Bader charges by critic2 (80 atoms): 995 s on 32 vCPUs (AMD EPYC).", "PBEsol, LDA, RPBE single points of a capacitor in VASP (80 atoms): 843 s on 32 vCPUs (AMD EPYC).", "PBEsol single point of a capacitor in VASP (80 atoms): 1,075 s on 32 vCPUs (AMD EPYC).", "r²SCAN+rVV10 single point of a capacitor with spin in VASP (80 atoms): 1,986 s on 32 vCPUs (Intel Xeon).", "TASK single point of a capacitor in VASP (80 atoms): 842 s on 32 vCPUs (AMD EPYC).", "r²SCAN+rVV10 band edges and Berry phase of a crystal that repeats the film's middle in VASP (5 atoms): 122 s on 32 vCPUs (AMD EPYC)."]}